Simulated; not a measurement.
{"formula": "Li5AlO4", "space_group": "Pbca", "property": "point defect", "of": {"defect": "N on O's site", "site": ["O", "8c", 0.0061, 0.5104, 0.7474]}, "method": {"name": "r²SCAN supercell at one k-point, searched from several starting structures in PBEsol, relaxed in VASP, given its energies by single points in our DFT code, corrected for its size, and set against HSE06's band edges", "program": "VASP 6.6.1 for the supercells' structures, with our DFT code for their energies, our DFT code for the band edges and the permittivity, and pydefect 0.10.1 for the correction", "known_error": "Twenty-four acceptors' levels were 0.26 eV from measured ones on average, and mostly too deep; formation energies were 0.5 eV off for Schottky and Frenkel pairs, nearly all in halides, and a like calculation of neutral oxygen vacancies was 0.8 eV off. All those tests but the oxygen vacancies' had VASP's energies for the supercells, and not our DFT code's. The cells weren't relaxed again in our DFT code, which would usually change the energies only slightly. A capture's relaxation and emission peak are more sensitive to that."}, "notes": ["Each charge's spin was chosen at a k-point that splits degenerate levels, and in PBEsol unless another came close there, so a higher one may be the true one. Only the nearest neighbours are listed, so longer bonds may be left out. HSE06 often makes so wide a gap too narrow, by a few tenths of an eV or, in the widest, by over 2 eV, so levels may lie further from one edge or both than is given, and one just inside the true gap may be missed. The edges' error also passes into the formation energies of charged states, and of those with a shallow or localised carrier.", "The remaining notes are on the crystal's structure and ground state.", "The gap in r²SCAN is typically 20 to 30% too narrow, by our tests."], "values": {"host_band_gap_eV": 6.63, "stable_charges": [1, 0, -1], "transition_levels": [{"charges": "+1/0", "above_valence_band_eV": 1.52, "below_conduction_band_eV": 5.11}, {"charges": "0/-1", "above_valence_band_eV": 3.28, "below_conduction_band_eV": 3.35}], "formation_energy_with_fermi_level_at_valence_band_top_eV": {"+1": null, "0": 2.16, "-1": 5.44}, "formation_energy_with_fermi_level_in_mid_gap_eV": 2.13, "growth_for_these_energies": {"favours_the_defect": "most", "chemical_potentials_from_elements_at_0_K_eV": {"N": -1.03, "O": -4.58}, "in_equilibrium_with": ["N₂ gas at 1000 K and 1 bar", "solid Li₂O from the Materials Project", "solid AlN from the Materials Project"]}, "unpaired_electrons": {"+1": null, "0": 1, "-1": 0}, "capture_of_a_carrier": {"charge_before": 0, "captures": "electron", "zero_phonon_line_eV": 3.35, "relaxation_energy_eV": null, "mean_phonon_energy_meV": null, "huang_rhys_factor": null, "classical_barrier_to_nonradiative_capture_eV": null, "emission_peak_if_radiative_eV": null, "emission_width_at_300_K_eV": null}}, "structure": {"cell": {"a": 8.909, "b": 9.066, "c": 9.032}, "sites": [["Li", "8c", 0.0992, 0.1445, 0.1269], ["Li", "8c", 0.1026, 0.6589, 0.8816], ["Li", "8c", 0.1315, 0.621, 0.1466], ["Li", "8c", 0.1384, 0.1018, 0.3856], ["Li", "8c", 0.1669, 0.6196, 0.6058], ["Al", "8c", 0.1162, 0.123, 0.8559], ["O", "8c", 0.0005, 0.2425, 0.9632], ["O", "8c", 0.0061, 0.5104, 0.7474], ["O", "8c", 0.2321, 0.243, 0.7519], ["O", "8c", 0.2387, 0.038, 0.9855]], "relaxed_in": "r²SCAN", "starting_structure": "a calculated one from the Materials Project"}, "ground_state": {"method": "r²SCAN", "program": "our DFT code", "energy_above_hull_meV_per_atom": 0, "magnetic_order": "none"}, "notes_on_the_results": {"notes": ["Charges from +1 to −1 were calculated, in a supercell of 80 atoms whose images lie 8.9 Å apart. There, at one mean-value k-point, away from Γ, VASP relaxed twelve defect structures with PBEsol, and then, with r²SCAN, the best at each charge that the defect held. A relaxation stops, often at its first step in the second functional, once it is predicted to gain under 4 meV more in the first or 8 meV in the second, and that gain is counted. One that runs out of steps may have up to 50 meV left. The size correction (after Kumagai and Oba) uses a static permittivity of 6.5 to 7.0 by axis. Of three sites it is on the one that is lowest at a charge of −1, by 0.12 and 0.25 eV in PBEsol. Its other charges were started only there, and on another site its levels may differ. Of the four sites that O has, only three were calculated.", "Aligned by the mean electrostatic potential, HSE06's valence-band top lies 0.83 eV below r²SCAN's, and its conduction-band bottom 0.18 eV above r²SCAN's, whose gap is 5.62 eV with the supercell's settings. Unless it is said below, a deep level stays put while those edges move, so its depth changes by that edge's shift.", "The formation energies and levels are from single points in our DFT code with r²SCAN, at the same k-point, on the structures that VASP relaxed: the perfect cell's and the defect's at charges of +1, 0 and −1. The elements' energies are our DFT code's too, as the chemical potentials are. The structures, the spins, the orbitals that decide which states count and the relaxation that follows a capture are VASP's. So are r²SCAN's own gap and band edges above.", "At a charge of −1, it has 1 Al at 1.78 Å and 5 Li at 1.93 to 2.06 Å, where O had 1 Al at 1.76 Å and 5 Li at 1.96 to 2.16 Å. At a charge of 0, with one unpaired electron and 79% of the atoms' spin on one N, it has 1 Al at 1.83 Å and 5 Li at 2.02 to 2.24 Å, where O had 1 Al at 1.76 Å and 5 Li at 1.96 to 2.16 Å. At a charge of +1, with two unpaired electrons and 75% of the atoms' spin on one N, it has 1 Al at 1.93 Å and 5 Li at 2.13 to 2.39 Å, where O had 1 Al at 1.76 Å and 5 Li at 1.96 to 2.16 Å.", "At a charge of 0 the defect can capture an electron from the conduction-band bottom, which frees 3.35 eV. The energy that the atoms then give to phonons is too sensitive to the small forces that were left on the initial structure, so it isn't given, and nor is what follows from it. Any error in HSE06's gap passes into these energies.", "N₂ and O₂ are taken as no richer than at 1000 K and 1 bar, and all else is at 0 K. With the Fermi level less than 1.19 eV below the conduction-band bottom its energy is below zero, so it would form until it had pushed the Fermi level back.", "With two or more holes, this defect may have a lower structure than the search found, since the atoms around it can then bond or move in more ways than were tried. So the values that this is likeliest to change aren't given, and the others are for the structures that were found."]}, "run_times": {"this_property": ["Our DFT code, r²SCAN single point (80 atoms, 3×3×3 k-mesh): 9 s on 16 vCPUs (AMD EPYC).", "Our DFT code, HSE06 single point (80 atoms, 8 k-points): 1.8 min on 32 vCPUs (AMD EPYC).", "Our DFT code, r²SCAN single point with band energies (80 atoms, 36 k-points, bands at 4 k-points): 13 s on 16 vCPUs (AMD EPYC).", "Our DFT code, r²SCAN DFPT Γ-point phonons, permittivity and Born charges with their ground state (80 atoms, 3×3×3 k-mesh, further k-points of its own for the field's response): 3.8 min on 16 vCPUs (AMD EPYC).", "pydefect, finite-size charge corrections, 13 runs: 2 s each on 4 vCPUs (Intel Xeon), summing to 26 s.", "Our DFT code, r²SCAN single point, 4 runs (80 atoms, 1 k-point): from 9 s to 98 s (spin-polarised) on 4 vCPUs (Intel Xeon), summing to 3.0 min.", "Its runs, timed or not, include those on the perfect crystal, and any on an element, but not those behind its hull of competing phases."]}}